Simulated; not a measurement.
{"formula": "Ca2Cu4AuGe3", "space_group": "P-4m2", "property": "orbital make-up of the electronic states", "method": {"name": "r²SCAN, with Löwdin's projections of the states", "program": "our DFT code", "known_error": "In our tests on 61 crystals, our DFT code and VASP agreed within 0.05 eV on a centre and 1 point on a share nine times in ten, but another choice of orbitals often changes a share by 10 to 60% of itself, and typically moves a centre by 0.1 eV, or by 0.3 for an early metal's d and 0.7 for a metal's p."}, "notes": ["Our DFT code projects the states on free atoms' orbitals, made orthogonal by Löwdin's method, and our own script averages over energy, so counts and shares are approximate.", "A shell's centre is the mean energy of the middle 80% of its filled states, over all its element's atoms, and its marks are the means around their 10% and 90% points. Its count includes its share of the bonds, so a formally empty shell has one too.", "Energies are from the Fermi level, and states are counted down to −12 eV, or −17 for Ge 4s and Ge 4p. A shell may have gaps between its marks, so its centre is a mean and needn't be a level. Weight in a distant band can pull a mark far out, and the centre too.", "Densities of states are of both spins, and are converged to about 5%, except beside narrow peaks and in dips. Those at the Fermi level are averaged over about 0.1 eV, so beside a steep edge they take in its tail.", "The rest of the states lies in shells that aren't named, such as most elements' outer s, or in no orbital, as between the atoms. Most metals' empty p shells aren't projected on, so their neighbours' counts and shares take in part of that weight.", "The empty d shell of Ca is projected on for the shares, and not for the counts.", "The d shell of Ca is wide enough to take in part of the neighbours' states, so its weight at the Fermi level can be too high.", "These states are calculated without spin–orbit coupling, which would split Au 5d."], "values": {"filled_shells": {"Cu 3d": {"electrons_per_atom": 9.7, "centre_eV": -3.27, "lower_mark_eV": -4.4, "upper_mark_eV": -2.3}, "Au 5d": {"electrons_per_atom": 9.7, "centre_eV": -5.03, "lower_mark_eV": -5.9, "upper_mark_eV": -2.6}, "Ge 4s": {"electrons_per_atom": 1.6, "centre_eV": -8.71, "lower_mark_eV": -10.3, "upper_mark_eV": -2.8}, "Ge 4p": {"electrons_per_atom": 3.6, "centre_eV": -2.92, "lower_mark_eV": -5.6, "upper_mark_eV": -0.5}}, "states_at_the_fermi_level_per_eV_per_atom": 0.36, "mean_states_per_eV_per_atom_in_ranges_from_the_fermi_level": {"−1.5 to 0 eV": 0.45, "−0.3 to 0 eV": 0.35, "0 to 0.3 eV": 0.37, "0 to 1.5 eV": 0.32}, "shares_at_the_fermi_level_percent": {"Ge 4p": 48, "Ca 3d": 17, "Cu 3d": 15, "Ge 4s": 3, "Au 5d": 3, "the rest": 14}, "states_at_the_fermi_level_per_eV_per_atom_of_its_element": {"Ca 3d": 0.3, "Cu 3d": 0.13, "Au 5d": 0.11, "Ge 4s": 0.038, "Ge 4p": 0.57}}, "structure": {"cell": {"a": 4.159, "c": 10.167}, "sites": [["Ca", "2g", 0, 0.5, 0.2432], ["Cu", "1a", 0, 0, 0], ["Cu", "1b", 0.5, 0.5, 0], ["Cu", "2g", 0, 0.5, 0.6411], ["Au", "1c", 0.5, 0.5, 0.5], ["Ge", "1d", 0, 0, 0.5], ["Ge", "2g", 0, 0.5, 0.8726]], "relaxed_in": "r²SCAN", "starting_structure": "a calculated one from the Alexandria database"}, "ground_state": {"method": "r²SCAN", "program": "our DFT code", "energy_above_hull_meV_per_atom": 78, "magnetic_order": "none"}, "notes_on_the_results": {"notes": ["Within 1.5 eV of the Fermi level the density of states, per eV and atom and averaged over about 0.1 eV, is highest (0.63) at the lower end of that range. Within 1.5 eV of the Fermi level it is lowest (0.25) at +1.15 eV."]}, "run_times": {"this_property": ["Our DFT code, r²SCAN single point with density of states, 2 runs (10 atoms, 324 k-points, 1,792-point k-mesh for the density of states): 24 to 38 s each on 16 vCPUs (AMD EPYC).", "Of these, the runs added for the analysis of the shells (methods run: r²SCAN) used 6.4 vCPU-minutes.", "Of these, the runs added for the analysis of the Fermi level (methods run: r²SCAN) used 10 vCPU-minutes.", "A calculation may also rest on runs that weren't added for it."]}}